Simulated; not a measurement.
{"formula": "Hf3Mn2Ru", "space_group": "Cmmm", "property": "electric field gradients and quadrupole couplings", "method": {"name": "r²SCAN", "program": "dft", "known_error": "In our tests on 74 crystals, none a known magnet or with a U, 83 quadrupole couplings lay typically 10% from the measured ones, but small ones can be far off, and in four salts with nearly degenerate d orbitals Fe's Mössbauer splittings were mostly 1.6 to 3 times too large."}, "notes": ["The gradients are for atoms at rest. Vzz is the tensor's principal value of largest size. A coupling is the size of eQVzz/h, for the isotope's tabulated quadrupole moment Q (Stone, IAEA, INDC(NDS)-0833, 2021). A site's number counts its element's sites in the structure's order.", "Spin–orbit coupling is left out, which can move the gradients at and beside Hf. In our tests it moved some heavy elements' by next to nothing, and Bi's in Bi₂Se₃ by over half.", "The gradients are those of the magnetic state, whose order, uneven filling of the orbitals or slight distortion can give a site a gradient or an asymmetry that the structure's symmetry forbids. Where it makes a site's atoms differ, the largest is given. An NQR line leaves out the hyperfine field of that order, which would split it.", "The remaining notes are on the crystal's structure and ground state.", "r²SCAN can give a metal moments that are too large, or that the real one lacks, and can choose the wrong order."], "caution": "Some of these results are doubtful; see the notes after them.", "structure": {"cell": {"a": 6.462, "b": 19.122, "c": 3.214}, "sites": [["Hf", "4g", 0.2318, 0, 0], ["Hf", "8p", 0.2435, 0.1655, 0], ["Mn", "4j", 0, 0.0847, 0.5], ["Mn", "4j", 0, 0.4236, 0.5], ["Ru", "4j", 0, 0.2516, 0.5]], "relaxed_in": "r²SCAN", "starting_structure": "a calculated one from the Alexandria database"}, "values": {"sites": {"Hf1": {"Vzz_1e21_V_per_m2": -5.36, "asymmetry": 0.22, "isotope": "177Hf", "quadrupole_coupling_size_MHz": 437, "highest_NQR_line_MHz": 93.2}, "Hf2": {"Vzz_1e21_V_per_m2": -3.87, "asymmetry": 0.7, "isotope": "177Hf", "quadrupole_coupling_size_MHz": 315, "highest_NQR_line_MHz": 64.0}, "Mn1": {"Vzz_1e21_V_per_m2": -1.24, "asymmetry": 0.12, "Vzz_axis": "along c", "isotope": "55Mn", "quadrupole_coupling_size_MHz": 9.91, "highest_NQR_line_MHz": 2.97}, "Mn2": {"Vzz_1e21_V_per_m2": -1.43, "asymmetry": 0.92, "Vzz_axis": "along a", "isotope": "55Mn", "quadrupole_coupling_size_MHz": 11.4, "highest_NQR_line_MHz": 3.06}, "Ru": {"Vzz_1e21_V_per_m2": -1.25, "asymmetry": 0.34, "isotope": "101Ru", "quadrupole_coupling_size_MHz": 13.9, "highest_NQR_line_MHz": 4.09}}}, "ground_state": {"method": "r²SCAN", "program": "dft", "energy_above_hull_meV_per_atom": 88, "magnetic_order": "ferromagnetic"}, "notes_on_the_results": {"notes": ["At Mn2, a coarser mesh of k-points changes the gradient by 14%.", "By Löwdin's projections, Mn1's d orbitals hold 6.03 electrons, and dxy + dx²−y² − (dxz + dyz)/2 − dz² is +0.01, with z along the axis of Vzz; Mn2's d orbitals hold 5.73 electrons, and dxy + dx²−y² − (dxz + dyz)/2 − dz² is −0.01, with z along the axis of Vzz. These counts move charge from anions to cations, so they compare only between sites with like neighbours, and to about 0.03 electron. A positive imbalance makes Vzz more positive, but uneven p orbitals, which aren't counted, often outweigh it.", "At Hf1, Hf2 and Ru, a coarser mesh of k-points may change the gradient by up to a quarter, or by 0.04 × 10²¹ V/m² where it is small.", "Where the asymmetry is near 1, Vzz's sign and axis say little.", "The remaining notes are on the crystal's structure and ground state.", "The crystal's relaxation began in space group P4/mmm with 6 atoms in the primitive cell, and didn't keep that symmetry."]}, "run_times": {"this_property": ["r²SCAN single point with electric field gradients, 2 runs (12 atoms, spin-polarised): 74 s (432 k-points) and 2.3 min (960 k-points) on 16 vCPUs (AMD EPYC).", "r²SCAN single point (12 atoms, 432 k-points, spin-polarised): 1.8 min on 16 vCPUs (AMD EPYC).", "Together these used 86 vCPU-minutes."]}}